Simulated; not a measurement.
{"formula": "CdAl4Sb4S", "space_group": "R3m", "property": "point defect", "of": {"defect": "In on Cd's site"}, "method": {"name": "HSE06 supercell at one k-point, with the atoms held where r²SCAN+rVV10 left them after a search in PBEsol, and corrected for its size", "program": "VASP 6.6.1, with our DFT code for the band gap and the permittivities, and pydefect 0.10.1 for the correction"}, "notes": ["Charges from +1 to −1 were calculated, in a supercell of 70 atoms whose images lie 11.4 Å apart. There, at one mean-value k-point, away from Γ, VASP relaxed eleven defect structures with PBEsol, and then, with r²SCAN+rVV10, the best at each charge that the defect held. A relaxation stops, often at its first step in the second functional, once it is predicted to gain under 4 meV more in the first or 8 meV in the second, and that gain is counted. One that runs out of steps may have up to 50 meV left. The size correction (after Kumagai and Oba) uses a static permittivity of 11.3.", "Only the nearest neighbours are listed, so longer bonds may be left out.", "The remaining notes are on the crystal's structure and ground state.", "Without spin–orbit coupling, a narrow gap in r²SCAN+rVV10 of a compound of Sb, Te, Hg or Tl can be too wide as well as too narrow.", "With spin–orbit coupling a gap in r²SCAN+rVV10 is usually too narrow, so it needn't be nearer the real one than the gap without."], "caution": "Some of these results are doubtful; see the notes after them.", "values": {"host_band_gap_eV": 1.34, "stable_charges": null, "transition_levels": [{"charges": "+1/-1", "above_valence_band_eV": null, "below_conduction_band_eV": null}]}, "structure": {"cell": {"a": 4.325, "c": 52.529}, "sites": [["Cd", "3a", 0, 0, 0], ["Al", "3a", 0, 0, 0.1961], ["Al", "3a", 0, 0, 0.3936], ["Al", "3a", 0, 0, 0.5973], ["Al", "3a", 0, 0, 0.7948], ["Sb", "3a", 0, 0, 0.1452], ["Sb", "3a", 0, 0, 0.5465], ["Sb", "3a", 0, 0, 0.744], ["Sb", "3a", 0, 0, 0.9475], ["S", "3a", 0, 0, 0.3504]], "relaxed_in": "r²SCAN+rVV10", "starting_structure": "a calculated one, made by putting other elements into a structure from the Materials Project or the Crystallography Open Database and relaxing it with the learned potential PET-OMat"}, "ground_state": {"method": "r²SCAN+rVV10", "program": "our DFT code", "energy_above_hull_meV_per_atom": 16, "magnetic_order": "none"}, "notes_on_the_results": {"notes": ["VASP then ran HSE06 on four of the defect's structures and on the perfect cell, with the atoms held. Those are the states that were stable in r²SCAN or might become so, and the hybrid hasn't tested any other charge. The valence-band top is the perfect cell's highest level, moved by r²SCAN's step from its k-point to the true top, and the gap of 1.3 eV is HSE06's by our DFT code. These values leave out spin–orbit coupling, which narrows the ground state's gap by 0.20 eV.", "As the Fermi level rises through the gap, the defect's charge seems to go from +1 to −1. (+1/−1) isn't settled: at a charge of 0, the study in r²SCAN, with self-interaction taken out, traps its electron, and the hybrid binds it less than that study does, and by under 0.6 eV if at all, on a structure from that study. Whatever that state's energy, the charges +1 and −1 cross 1.01 eV above the valence-band top and 0.34 eV below the conduction-band bottom, so the donor level is at least that deep. The charge of −1 may not be stable at all, since the state at a charge of 0 may lie lower.", "Counting from the valence-band top, the study from r²SCAN+rVV10's energies, in the same gap, has (+1/0) at 0.90 eV; (0/−1) at 0.91 eV. That study's energy at a charge of 0 isn't plain r²SCAN's, whose self-interaction tends to spread a carrier. The trapped electron's energy is taken from its orbital, as calculated in the same structure without that carrier. Not all of that study's levels are settled.", "At a charge of +1, it has 3 S at 2.61 Å and 1 Sb at 2.78 Å, where Cd had 3 S at 2.65 Å and 1 Sb at 2.76 Å. At a charge of −1, it has 3 S at 2.92 Å, 1 Sb at 3.16 Å and 3 Al at 3.49 Å, where Cd had 3 S at 2.65 Å and 1 Sb at 2.76 Å, and lies 0.8 Å off the site.", "With self-interaction taken out, the study in r²SCAN traps an electron 0.45 eV from the conduction-band bottom, at a charge of 0. Methods can differ by half an eV or more on such a carrier, even on one structure.", "These further numbers aren't settled. A state at a charge of 0 isn't counted, since a carrier is bound less than in r²SCAN with its self-interaction taken out. If it is counted, then by HSE06's own states, at +1, 0 and −1, the metastable (+1/0) lies 0.30 eV below the conduction-band bottom."], "on_the_method": {"known_error": "Twenty donors' levels were 0.13 eV from measured ones on average, but the eight deeper than 0.1 eV were 0.3 off and the worst 1.2."}}, "run_times": {"this_property": ["Our DFT code, r²SCAN single point, 2 runs (10 atoms): 10 s (49 k-points) and 15 s (169 k-points) on 4 vCPUs (AMD EPYC).", "Our DFT code, r²SCAN single point with band energies, 2 runs (10 atoms, 49 k-points): 8 s (bands at 3 k-points) and 13 s (bands at 28 k-points) on 4 vCPUs (AMD EPYC).", "Our DFT code, HSE06 single point (10 atoms, 64 k-points): 55 s on 16 vCPUs (Intel Xeon).", "Our DFT code, r²SCAN single point with band energies (10 atoms, 100 k-points, bands at 4 k-points): 16 s on 4 vCPUs (Intel Xeon Platinum 8124M).", "Our DFT code, r²SCAN DFPT Γ-point phonons, permittivity and Born charges with their ground state (10 atoms, 100 k-points, 200-point k-mesh for the density and further k-points of its own for the field's response): 5.7 min on 4 vCPUs (Intel Xeon 6975P-C).", "pydefect, finite-size charge corrections, 17 runs: 2 to 5 s each on 4 vCPUs (Intel Xeon), summing to 58 s.", "Its runs, timed or not, include those on the perfect crystal, and the semilocal search for the defect's structures."]}}